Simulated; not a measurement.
{"material": "amorphous Si₅₇Al₄₃ oxynitride with 40% N", "family": "silicate glasses and oxynitrides", "design": {"base": "Al", "second": "Si", "second_percent": 57, "third": null, "third_percent": 0, "fourth": null, "fourth_percent": 0, "nitrogen": 40}, "nominal_atomic_percent": {"Al": 17.29, "N": 23.92, "O": 35.88, "Si": 22.91}, "method": "One cell of this glass, which learned potentials quenched from the melt and DFT then relaxed. One cell's values scatter about the glass's. Springs kept the hot anions from pairing. So fast a quench leaves more disorder than a real glass has, and the composition may really crystallise or unmix. VASP then calculated the cells in r²SCAN+rVV10 at one k-point, without spin. A cell counts as relaxed if no force is over 0.15 eV/Å. A learned potential proposes how the ions follow a strain or a field, and directions in which it slides are pinned. That can leave one cell's modulus a fifth too high. The moduli are Voigt's averages, an upper bound. Neighbours are counted within 1.32 times the cation's usual distance to its three nearest anions, and their means are over the cations. The mean bond length averages each kind of bond's median. The formation energy is from the elements' crystals and molecules, whose runs had their own cutoff and k-meshes, with no correction. The electrons' responses are plain r²SCAN's. The spectrum is of independent electrons on a finer mesh, with the empty bands raised by HSE06's shift. Tauc's line is fitted where α is 30,000 to 200,000 per cm, and no gap is given where it ends well below the cells' lowest transitions. The index is at 633 nm, from ε∞ in a finite field, with that spectrum's dispersion.", "check_against_measurements": {"summary": "Against measurements on dense films and bulk glasses of oxides and oxynitrides, this method's mean error, and its root-mean-square error in a change, were: density 1% low and 5% (45 cases); Young's modulus 18% low and 21% (29 cases); index 1% high and 3% (34 cases); dielectric constant κ 3% low and 37% (76 cases); Tauc gap 13% low and 23% (31 cases, and 1 with no value). Over amorphous materials of all sorts, they were 1% high and 2% for 50 bond lengths, and 1% high and 13% for 53 coordination numbers. No formation energy or thermal conductivity was compared.", "properties": {"density": {"bar": "met", "least_change_taken_as_resolved": "12%"}, "Young's modulus": {"bar": "missed, with an error in a change of 21% (23% among films), against a bar of 11% and 64% for predicting no change", "least_change_taken_as_resolved": "26%"}, "refractive index": {"bar": "missed, with an error in a change of 4.1% among films, against a bar of 3.5% and 19% for predicting no change", "least_change_taken_as_resolved": "7%"}, "dielectric constant κ": {"bar": "missed, with an error in a change of 37% (45% among films), against a bar of 15% and 90% for predicting no change", "least_change_taken_as_resolved": "45%"}, "Tauc gap": {"bar": "missed, with an error in a change of 23%, against a bar of 9% and 39% for predicting no change", "least_change_taken_as_resolved": "26%"}, "mean bond length": {"bar": "missed, with an error in a change of 2.7% among films, against a bar of 2% and 22% for predicting no change", "least_change_taken_as_resolved": "4%"}, "mean coordination number": {"bar": "missed, with an error in a change of 13% (15% among films), against a bar of 10% and 69% for predicting no change", "least_change_taken_as_resolved": "17%"}}}, "atoms_in_the_cell": {"Al": 17, "N": 25, "O": 36, "Si": 24}, "density_g_per_cm3": 2.814, "youngs_modulus_gpa": 151.054, "mean_coordination": 4.122, "mean_bond_length_angstrom": 1.755, "formation_energy_ev_per_atom": -2.175, "static_dielectric_constant": 6.811, "refractive_index": 1.768, "tauc_gap_ev": 5.171, "bulk_modulus_gpa": 102.529, "shear_modulus_gpa": 60.207, "electronic_dielectric_constant": 3.06, "hse06_gap_between_levels_at_gamma_ev": 4.279, "failures": [], "structure_from_the_learned_potential": {"cubic_cell_side_angstrom": 10.688, "positions_angstrom": {"Al": [[10.219, 3.129, 1.226], [6.807, 9.055, 0.234], [4.656, 3.728, 10.359], [8.375, 0.629, 7.577], [4.973, 8.175, 2.099], [8.087, 9.756, 3.502], [7.908, 3.399, 9.442], [4.996, 9.977, 4.759], [7.713, 5.771, 7.175], [9.555, 7.938, 0.184], [2.316, 0.442, 5.603], [0.08, 4.144, 4.127], [8.003, 8.198, 8.128], [3.67, 9.549, 7.769], [4.389, 6.78, 4.42], [5.181, 6.822, 9.432], [1.181, 7.568, 8.809]], "N": [[2.322, 8.177, 10.186], [2.438, 9.408, 6.341], [0.757, 1.317, 5.179], [8.847, 7.172, 6.816], [10.154, 9.729, 0.275], [3.316, 2.647, 9.523], [9.579, 10.663, 2.952], [9.765, 3.503, 5.486], [1.48, 6.737, 7.238], [6.542, 7.002, 8.096], [5.201, 8.101, 0.094], [1.478, 4.143, 5.412], [0.349, 7.913, 4.922], [0.853, 2.826, 7.822], [8.982, 7.212, 3.789], [3.124, 1.64, 6.888], [1.287, 0.159, 2.549], [7.882, 1.698, 6.137], [0.419, 8.118, 1.991], [8.199, 4.111, 7.815], [1.193, 0.924, 9.905], [0.414, 5.54, 3.038], [7.126, 8.637, 2.14], [3.649, 10.363, 9.496], [3.636, 9.378, 1.656]], "O": [[5.274, 3.309, 6.425], [0.274, 9.04, 8.484], [2.828, 4.308, 2.771], [6.423, 2.691, 4.112], [5.49, 1.129, 8.147], [10.0, 0.68, 8.439], [6.985, 5.778, 2.347], [4.888, 8.441, 3.923], [4.645, 5.263, 9.653], [3.499, 0.19, 3.988], [3.272, 1.204, 1.134], [0.194, 6.93, 10.241], [6.646, 0.026, 3.96], [8.797, 3.915, 1.802], [5.328, 0.9, 5.636], [8.103, 8.254, 9.945], [4.997, 4.027, 1.388], [9.765, 2.768, 10.16], [6.147, 2.739, 10.107], [2.241, 6.195, 1.186], [0.99, 3.943, 0.874], [7.637, 4.885, 10.369], [7.831, 1.618, 8.948], [4.163, 7.802, 8.132], [10.676, 2.596, 2.946], [4.401, 6.486, 2.612], [2.78, 6.621, 5.225], [7.308, 4.627, 5.558], [8.836, 6.638, 1.23], [4.897, 4.779, 4.156], [5.406, 6.632, 5.813], [8.521, 9.335, 5.161], [7.68, 9.82, 7.796], [2.983, 4.474, 7.486], [5.163, 9.238, 6.482], [6.457, 0.028, 10.552]], "Si": [[3.708, 9.067, 10.644], [2.606, 2.948, 7.988], [8.351, 3.383, 6.312], [6.356, 1.228, 9.521], [5.919, 3.917, 5.06], [0.153, 10.263, 9.515], [9.294, 7.931, 5.388], [2.976, 0.083, 2.343], [7.876, 7.154, 2.536], [0.027, 9.873, 1.891], [7.986, 5.125, 1.192], [0.17, 1.04, 3.57], [0.123, 2.015, 9.108], [2.12, 5.357, 6.4], [0.548, 2.844, 6.091], [1.398, 7.442, 0.674], [1.719, 7.891, 5.962], [1.586, 4.947, 1.957], [6.786, 1.337, 4.931], [2.907, 1.11, 10.193], [4.782, 1.816, 6.881], [0.007, 7.14, 3.402], [4.339, 4.825, 2.552], [5.404, 7.677, 7.013]]}}, "structure_relaxed_by_dft": {"cubic_cell_side_angstrom": 10.67, "positions_angstrom": {"Al": [[10.184, 3.12, 1.224], [6.805, 9.042, 0.246], [4.647, 3.71, 10.363], [8.351, 0.622, 7.558], [4.951, 8.144, 2.088], [8.065, 9.771, 3.483], [7.896, 3.398, 9.424], [4.988, 9.956, 4.751], [7.715, 5.759, 7.161], [9.537, 7.916, 0.188], [2.319, 0.45, 5.594], [0.088, 4.14, 4.113], [8.008, 8.179, 8.123], [3.676, 9.523, 7.76], [4.389, 6.764, 4.41], [5.179, 6.802, 9.426], [1.162, 7.556, 8.79]], "N": [[2.311, 8.171, 10.161], [2.446, 9.404, 6.339], [0.765, 1.321, 5.166], [8.843, 7.163, 6.807], [10.128, 9.714, 0.27], [3.305, 2.65, 9.516], [9.56, 10.665, 2.933], [9.756, 3.501, 5.469], [1.471, 6.738, 7.218], [6.544, 6.971, 8.095], [5.2, 8.087, 0.108], [1.488, 4.148, 5.396], [0.354, 7.909, 4.904], [0.845, 2.85, 7.814], [8.972, 7.149, 3.798], [3.109, 1.662, 6.876], [1.289, 0.158, 2.542], [7.87, 1.695, 6.117], [0.413, 8.103, 1.98], [8.203, 4.102, 7.8], [1.19, 0.918, 9.877], [0.423, 5.524, 3.015], [7.148, 8.632, 2.139], [3.658, 10.348, 9.478], [3.611, 9.35, 1.657]], "O": [[5.275, 3.314, 6.427], [0.238, 9.019, 8.462], [2.819, 4.264, 2.744], [6.394, 2.7, 4.099], [5.483, 1.134, 8.135], [9.982, 0.693, 8.403], [6.95, 5.779, 2.341], [4.889, 8.423, 3.905], [4.624, 5.256, 9.688], [3.499, 0.194, 3.98], [3.282, 1.199, 1.132], [0.188, 6.911, 10.217], [6.615, 0.034, 3.944], [8.756, 3.898, 1.803], [5.311, 0.901, 5.631], [8.083, 8.226, 9.94], [5.012, 3.978, 1.414], [9.731, 2.754, 10.154], [6.136, 2.734, 10.096], [2.243, 6.181, 1.174], [0.976, 3.926, 0.847], [7.596, 4.882, 10.347], [7.819, 1.618, 8.927], [4.174, 7.782, 8.134], [10.656, 2.599, 2.933], [4.381, 6.462, 2.6], [2.781, 6.622, 5.215], [7.304, 4.633, 5.545], [8.825, 6.61, 1.234], [4.869, 4.776, 4.16], [5.417, 6.623, 5.795], [8.497, 9.314, 5.131], [7.65, 9.797, 7.799], [2.988, 4.485, 7.472], [5.161, 9.214, 6.469], [6.451, 0.029, 10.551]], "Si": [[3.702, 9.051, 10.625], [2.598, 2.963, 7.984], [8.348, 3.377, 6.298], [6.349, 1.223, 9.509], [5.909, 3.929, 5.06], [0.133, 10.251, 9.49], [9.282, 7.913, 5.373], [2.974, 0.081, 2.34], [7.869, 7.144, 2.546], [0.025, 9.862, 1.883], [7.954, 5.115, 1.188], [0.174, 1.044, 3.562], [0.123, 2.024, 9.094], [2.117, 5.363, 6.385], [0.562, 2.845, 6.077], [1.397, 7.428, 0.666], [1.718, 7.895, 5.95], [1.585, 4.925, 1.929], [6.761, 1.343, 4.918], [2.906, 1.103, 10.172], [4.766, 1.822, 6.876], [0.013, 7.12, 3.391], [4.329, 4.8, 2.552], [5.416, 7.654, 7.012]]}}, "run_times": ["melt and quench on the learned potential PET-MAD-S 1.6 (with VASP's single points, to correct its pressure), 6 runs (97 to 102 atoms): 4,135 to 6,468 s each on 4 vCPUs (AMD EPYC).", "r²SCAN+rVV10 relaxation in VASP, 6 runs (97 to 102 atoms): 165 to 300 s each on 16 vCPUs (AMD EPYC, Intel Xeon).", "r²SCAN response to a field in VASP, 4 runs (97 to 102 atoms): 830 to 1,346 s each on 16 vCPUs (AMD EPYC).", "r²SCAN response to a field in VASP (again, by damped steps, as the Born charges had missed their sum rule) (97 atoms): 821 s on 16 vCPUs (Intel Xeon).", "r²SCAN+rVV10 force constants in VASP, 4 runs (97 to 102 atoms): 336 to 690 s each on 16 vCPUs (AMD EPYC, Intel Xeon).", "r²SCAN+rVV10 elastic constants in VASP, 6 runs (97 to 102 atoms): 438 to 1,083 s each on 16 vCPUs (AMD EPYC, Intel Xeon).", "HSE06 levels in VASP, 4 runs (97 to 102 atoms): 86 to 300 s each on 16 vCPUs (AMD EPYC, Intel Xeon).", "r²SCAN optical spectrum in VASP, 4 runs (97 to 102 atoms): 388 to 552 s each on 16 vCPUs (AMD EPYC, Intel Xeon)."]}